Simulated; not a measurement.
{"formula": "InGaO3", "space_group": "P6_3/mmc", "property": "the gap in a hybrid made for molecules, with unscreened exchange at long range", "method": {"name": "a long-range corrected hybrid, starting from the crystal as relaxed in r²SCAN", "program": "dft", "settings": {"hybrid": "LC-wPBE"}, "run_in": "LC-ωPBE", "as_run": ["The DFT code calculated the crystal as relaxed in r²SCAN, with no atom moved, in LC-ωPBE, which has no exact exchange at short range and 100% at long range, on PBE."], "in_general": "CAM-B3LYP (Yanai et al., 2004) and LC-ωPBE (Vydrov and Scuseria, 2006) lack a crystal's screening. Spin–orbit coupling and zero-point motion are left out. Allowing for those, in our tests CAM-B3LYP's gaps were 1 to 3 eV too wide in semiconductors and main-group oxides, and LC-ωPBE's 4 to 5, reaching 5 and 7 with partly filled d shells. CAM-B3LYP was within about 1 eV in alkali halides and alkaline-earth fluorides. The DFT code gives the levels and the moments. Our own scripts find the band edges, taking levels between the k-mesh's points from a like hybrid of shorter range."}, "notes": ["The DFT code calculated the crystal as relaxed in r²SCAN, with no atom moved, in LC-ωPBE, which has no exact exchange at short range and 100% at long range, on PBE."], "structure": {"cell": {"a": 3.321, "c": 12.045}, "sites": [["In", "2a", 0, 0, 0], ["Ga", "2c", "1/3", "2/3", 0.25], ["O", "2b", 0, 0, 0.25], ["O", "4f", "1/3", "2/3", 0.0875]], "relaxed_in": "r²SCAN", "starting_structure": "a measured one from the Crystallography Open Database"}, "values": {"band_gap_by_LC-ωPBE_in_eV": 8.75}, "notes_on_the_results": {"notes": ["Band gap (LC-ωPBE): 8.75 eV, indirect, from a point near k = (0.25, 0, 0) to Γ. The least direct gap is 8.97 eV, at Γ. r²SCAN's own gap is 2.22 eV, and its least direct gap is 2.46 eV. Here k is in the reciprocal axes of the conventional cell."]}, "run_times": {"this_calculation": ["LC-ωPBE single point (10 atoms, 98 k-points): 13 s on 16 vCPUs (AMD EPYC).", "The DFT code, double-range-separated hybrid single point with band energies (10 atoms, 98 k-points, bands at 5 k-points): 26 s on 16 vCPUs (AMD EPYC).", "Together these used 10 vCPU-minutes."]}}